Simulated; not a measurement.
{"formula": "Y3Pt4Si4", "space_group": "Immm", "property": "plasma frequency and Fermi velocity", "method": {"name": "r²SCAN", "program": "The DFT code and BoltzTraP2 26.3.1", "known_error": "In our tests on 28 metals, its plasma frequencies missed the measured ones by 13% in the median and were mostly too high, most of all in the magnets Fe and FeSn, at 1.7 and 2.6 times the measured."}, "notes": ["BoltzTraP2 interpolated the bands from 454 irreducible k-points. The sums over the Fermi surface are at 300 K, without spin–orbit coupling. The plasma frequency is Drude's, unscreened. All electrons are taken to have one mean free path λ, which isn't calculated. Correlations that make electrons heavier are left out."], "caution": "The crystal's structure or ground state is in some doubt; see the notes after the results.", "values": {"plasma_frequency_eV": 2.93, "rms_fermi_velocity_1e5_m_per_s": 4.28, "resistivity_times_mean_free_path_1e-16_ohm_m2": 26.9, "lowest_plasma_frequency_eV": 2.15, "highest_plasma_frequency_eV": 3.54, "resistivity_times_mean_free_path_along_best_axis_1e-16_ohm_m2": 20.5, "resistivity_times_mean_free_path_along_worst_axis_1e-16_ohm_m2": 39.5}, "structure": {"cell": {"a": 4.136, "b": 6.959, "c": 13.501}, "sites": [["Y", "2a", 0, 0, 0], ["Y", "4j", 0.5, 0, 0.376], ["Pt", "8l", 0, 0.2979, 0.3278], ["Si", "4h", 0, 0.1823, 0.5], ["Si", "4i", 0, 0, 0.222]], "relaxed_in": "r²SCAN", "starting_structure": "a guess, made by putting other elements into a known structure and scaling its cell"}, "ground_state": {"method": "r²SCAN", "program": "dft", "energy_above_hull_meV_per_atom": 66, "magnetic_order": "none"}, "notes_on_the_results": {"notes": ["The plasma frequency is 3.54 eV along a, 2.93 along c and 2.15 along b, with a root mean square of 2.93. On their own k-mesh, these sums have 0.32 states per eV and atom at the Fermi level.", "The resistivity times λ is 20.5 × 10⁻¹⁶ Ω m² along a, 26.8 along c and 39.5 along b, with a harmonic mean of 26.9.", "The remaining notes are on the crystal's structure and ground state.", "Another structure of this formula, one from Alexandria in space group Immm too but with its atoms arranged differently, lies 51 meV per atom below the crystal."]}, "run_times": {"this_property": ["r²SCAN single point with band energies, 5 runs (11 atoms, 240 k-points): from 7 s (bands at 77 k-points) to 38 s (bands at 320 k-points) on 16 vCPUs (Intel Xeon), summing to 1.7 min.", "BoltzTraP2, band interpolation and Boltzmann transport, 3 runs (11 atoms, 5 bands): from 3 s (77 irreducible k-points) to 4 s (454 irreducible k-points) on 4 vCPUs, summing to 10 s.", "Together these used 28 vCPU-minutes."]}}